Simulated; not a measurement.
{"formula": "RbEu2F8", "space_group": "C2/m", "property": "orbital make-up of the electronic states", "method": {"name": "r²SCAN, with Löwdin's projections of the states", "program": "our DFT code", "known_error": "In our tests on 61 crystals, our DFT code and VASP agreed within 0.05 eV on a centre and 1 point on a share nine times in ten, but another choice of orbitals often changes a share by 10 to 60% of itself, and typically moves a centre by 0.1 eV, or by 0.3 for an early metal's d and 0.7 for a metal's p."}, "notes": ["Our DFT code projects the states on free atoms' orbitals, made orthogonal by Löwdin's method, and our own script averages over energy, so counts and shares are approximate.", "A shell's centre is the mean energy of the middle 80% of its filled states, over all its element's atoms, and its marks are the means around their 10% and 90% points. Its count includes its share of the bonds, so a formally empty shell has one too.", "What a shell has below the lowest energy that is counted, as in the 2s bands of N, O and F, is left out, so its count can be short.", "Energies are from the Fermi level, and states are counted down to −12 eV, or −17 for Rb 4p. A shell may have gaps between its marks, so its centre is a mean and needn't be a level. Weight in a distant band can pull a mark far out, and the centre too.", "Densities of states are of both spins, and are converged to about 5%, except beside narrow peaks and in dips. Those at the Fermi level are averaged over about 0.1 eV, so beside a steep edge they take in its tail.", "The empty d shell of Rb isn't projected on, though those of Ca, Sr and Ba are. So the other atoms' figures take in part of that weight, and can read up to about a fifth higher than they would beside one of those three.", "The rest of the states lies in shells that aren't named, such as most elements' outer s, or in no orbital, as between the atoms. Most metals' empty p shells aren't projected on, so their neighbours' counts and shares take in part of that weight.", "The d shell of Eu is wide enough to take in part of the neighbours' states, so its weight in the filled states and at the Fermi level can be too high.", "These states are calculated without spin–orbit coupling, which would split Eu 4f and Rb 4p.", "The remaining notes are on the crystal's structure and ground state.", "r²SCAN can make the volume of a compound of divalent Eu 5% too small. It also binds trivalent Eu too weakly, by about 0.6 eV for each Eu atom beyond its usual error, in our test against measurement.", "r²SCAN can choose the wrong magnetic order in a metal."], "caution": "The crystal's structure or ground state is in some doubt; see the notes after the results.", "structure": {"cell": {"a": 6.965, "b": 10.933, "c": 4.371, "beta": 97.29}, "sites": [["Rb", "2a", 0, 0, 0], ["Eu", "4h", 0, 0.3263, 0.5], ["F", "4g", 0, 0.2732, 0], ["F", "4i", 0.4025, 0, 0.2413], ["F", "8j", 0.1895, 0.1473, 0.5642]], "relaxed_in": "r²SCAN", "starting_structure": "a guess, made by putting other elements into another crystal's structure, and relaxing or resizing it with learned potentials"}, "values": {"filled_shells": {"Rb 4p": {"electrons_per_atom": 6.0, "centre_eV": -6.55, "lower_mark_eV": -6.6, "upper_mark_eV": -6.1}, "Eu 5d": {"electrons_per_atom": 1.0, "centre_eV": -2.64, "lower_mark_eV": -3.2, "upper_mark_eV": -1.6}, "Eu 4f": {"electrons_per_atom": 5.9, "centre_eV": -1.27, "lower_mark_eV": -2.3, "upper_mark_eV": -0.3}, "F 2p": {"electrons_per_atom": 5.5, "centre_eV": -1.71, "lower_mark_eV": -2.9, "upper_mark_eV": -0.7}}, "states_at_the_fermi_level_per_eV_per_atom": 0.84, "mean_states_per_eV_per_atom_in_ranges_from_the_fermi_level": {"−1.5 to 0 eV": 1.71, "−0.3 to 0 eV": 0.32, "0 to 0.3 eV": 0.32, "0 to 1.5 eV": 0.18}, "shares_at_the_fermi_level_percent": {"Eu 4f": 73, "F 2p": 25, "the rest": 2}, "states_at_the_fermi_level_per_eV_per_atom_of_its_element": {"Eu 5d": 0.011, "Eu 4f": 3.38, "F 2p": 0.29}}, "ground_state": {"method": "r²SCAN", "program": "our DFT code", "energy_above_hull_meV_per_atom": 1, "magnetic_order": "antiferromagnetic"}, "notes_on_the_results": {"notes": ["Within 1.5 eV of the Fermi level the density of states, per eV and atom and averaged over about 0.1 eV, is highest (2.83) at −0.90 eV. Within 1.5 eV of the Fermi level it is lowest (0.000) at the upper end of that range.", "The remaining notes are on the crystal's structure and ground state.", "Its Eu has a moment of about 6 μB, which marks it as trivalent, or nearly so. The real trivalent ion has no moment in its ground state, since its orbital moment, which is left out here, cancels its spin. r²SCAN also puts its one empty majority-spin 4f level at or just above the Fermi level, which closes any real gap or makes it far too narrow.", "Against the structure on which the magnetic orders were first compared, the lowest one's relaxation strains the crystal by up to 1.1%.", "The ground state's Fermi level lies about 0.1 eV below a gap of about 0.5 eV, with 2 holes between them for every 22 atoms. r²SCAN puts europium's filled 4f states too high, which often closes a gap. In that functional the crystal's electrons nearly fill whole bands, so the real one may well be a semiconductor."]}, "run_times": {"this_property": ["Our DFT code, r²SCAN single point with density of states (22 atoms, 144 k-points, 968-point k-mesh for the density of states, spin-polarised): 3.0 min on 16 vCPUs (Intel Xeon)."]}}